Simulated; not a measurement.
{"formula": "PaBr5", "space_group": "P2_1/c", "property": "band gap", "method": {"name": "HSE06, without phonons or spin–orbit coupling, but for the values that name the coupling", "program": "dft", "known_error": ""}, "notes": ["HSE06's band edges were sought on its k-mesh, at points where the ground state's bands lie at or near their edges, and where its own levels pointed to a narrower gap. So a place that symmetry doesn't fix is usually taken from those bands, and is only rough.", "The change that spin–orbit coupling makes to the gap is from HSE06 made self-consistent with it.", "Coordinates of k are in the reciprocal axes of the conventional cell.", "The remaining notes are on the crystal's structure and ground state.", "Few compounds of Pa have been made, so a missing competing phase is likelier than usual."], "structure": {"cell": {"a": 8.52, "b": 11.209, "c": 12.146, "beta": 133.34}, "sites": [["Pa", "4e", 0.2208, 0.1387, 0.1667], ["Br", "4e", 0, 0.6265, 0.2529], ["Br", "4e", 0.186, 0.6178, 0.6427], ["Br", "4e", 0.1933, 0.1262, 0.6457], ["Br", "4e", 0.4092, 0.1251, 0.0616], ["Br", "4e", 0.4035, 0.6252, 0.0502]], "relaxed_in": "r²SCAN+rVV10", "starting_structure": "a calculated one from the Materials Project"}, "values": {"band_gap_eV": 3.07, "gap_type": "indirect, but nearly direct", "valence_top_at": "near k = (0.46, 0.23, −0.44)", "conduction_bottom_at": "Γ", "least_direct_gap_eV": 3.08, "least_direct_gap_at": "near k = (0.4, 0.11, −0.56)", "band_gap_with_spin_orbit_eV": 2.91, "least_direct_gap_with_spin_orbit_eV": 2.93}, "ground_state": {"method": "r²SCAN+rVV10", "program": "dft", "energy_above_hull_meV_per_atom": 0, "band_gap_eV": 2.12, "band_gap_with_spin_orbit_eV": 1.93, "magnetic_order": "none"}, "run_times": {"this_property": ["HSE06 single point with band energies, 2 runs (24 atoms): 2.0 min (4 k-points, bands at 3 k-points) and 6.6 min (12 k-points, bands at 8 k-points) on 32 vCPUs (AMD EPYC).", "HSE06+SOC single point with band energies (24 atoms, 4 k-points, bands at 3 k-points): 27 min on 32 vCPUs (AMD EPYC).", "Together these used 19 vCPU-hours."]}}